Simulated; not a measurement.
{"formula": "Pd5ZnAl4", "space_group": "P4/mmm", "property": "optical response and colour of a metal", "method": {"name": "r²SCAN", "program": "dft", "known_error": "In our tests on 21 metals, its reflectance near 633 nm missed the measured one by 4 percentage points in the median, but by 19 to 28 in copper, TiN and AuAl₂, and in an earlier test by 38 in VN."}, "notes": ["The spectrum is that of independent particles, without local fields or spin–orbit coupling. The free electrons' damping isn't calculated, but taken as 0.1 eV. The transitions between bands are smeared by 0.1 eV, and their lifetimes, which would smooth peaks and dips, are left out.", "A reflectance is a flat surface's at normal incidence, and the colour is that of its mirror reflection in daylight. They and ε are means over polarisations. The film is free-standing and has that mean ε, and the sunlight is AM1.5G. The sphere is far smaller than the wavelength, and a value for a range is a mean over photon energy. The dip is the lowest clear local minimum from 390 to 750 nm, and its place is only rough.", "The lowest plasmon is taken as the first energy at which ε₁ rises through zero with an ε₂ under 2, or under 5 if that zero is sharp. The strongest peak of energy loss can lie far higher. Over 8 eV ε₁ often grazes zero, so the plasmon can be many eV wide, and another zero could have counted. Its energy hasn't been tested against measurement."], "values": {"unscreened_plasma_energy_of_free_electrons_eV": 7.53, "least_unscreened_plasma_energy_over_polarisations_eV": 7.26, "polarisation_of_plasmon_and_onset": "none, as they are those of the mean ε", "lowest_plasmon_eV": 18.24, "interband_onset_eV": null, "reflectance_percent": {"450 nm": 20, "550 nm": 62, "633 nm": 85, "650 nm": 88}, "permittivity_at_633_nm": {"ε1": -9.0, "ε2": 2.5}, "dip_in_reflectance": {"wavelength_nm": 450, "reflectance_percent": 20}, "interband_ε2": {"0.5 eV": 42, "0.75 eV": 23, "1 eV": 7.3, "1.25 eV": 3.5, "1.5 eV": 2.1, "2 eV": 1.8, "3 eV": 6.0, "5 eV": 5.5}, "plasmonic_quality_−ε1/ε2_at_633_nm": 3.7, "colour_CIELAB": {"L*": 83, "a*": 7, "b*": 47, "C*": 48}, "sunlight_absorbed_by_an_opaque_piece_percent": 24, "daylight_through_a_10_nm_film_percent": 68, "width_of_hyperbolic_range_eV": 0.0, "absorption_of_a_small_sphere_in_water_um2_per_um3": {"400 to 700 nm": 37, "700 to 1350 nm": 1.3}, "mean_interband_ε2_from_800_to_2500_nm": 13}, "structure": {"cell": {"a": 3.046, "c": 15.249}, "sites": [["Pd", "1a", 0, 0, 0], ["Pd", "2g", 0, 0, 0.2004], ["Pd", "2g", 0, 0, 0.3973], ["Zn", "1d", 0.5, 0.5, 0.5], ["Al", "2h", 0.5, 0.5, 0.1004], ["Al", "2h", 0.5, 0.5, 0.3017]], "relaxed_in": "r²SCAN", "starting_structure": "a calculated one from the Alexandria database"}, "ground_state": {"method": "r²SCAN", "program": "dft", "energy_above_hull_meV_per_atom": 22, "magnetic_order": "none"}, "notes_on_the_results": {"notes": ["The free electrons' plasma energy is 7.53 eV (7.7 across c and 7.3 along c). The mean ε₁ first rises through zero at 2.61 eV, but with an ε₂ of 3.4 that is too damped to count as a plasmon. With such a loss a zero counts only if its width is under a fifth of its energy, and this one's width is 0.58 eV. The lowest zero that is sharp, or has little loss, is the plasmon at 18.24 eV. By axis, the lowest plasmons are: none under 8 eV (a zero at 2.60 eV is too damped) across c and 2.62 eV along c.", "Up to 8 eV, the mean ε₂ of the transitions between bands has a local peak of 9.1 at 3.8 eV. It is already over 1 at 0.3 eV, the lowest energy that is looked at, so no onset is given. A clear window, in which it stays under 1 just above the plasmon, is looked for only where the plasmon lies under 5 eV.", "At 633 nm, depending on the polarisation, it reflects 84% across c and 88% along c, a contrast of 4 points.", "Between 0.5 and 5 eV, a small sphere of it in water absorbs with its most prominent peak at 2.29 eV, where its cross-section for each volume is 80 μm² per μm³ and ε is −3.7 + 2.7i. The sphere's plasmon needs ε₁ near −3.5 and a small ε₂.", "From 4.07 eV to 4.18 eV, ε₁ is negative for one polarisation and positive for another. But to count as hyperbolic it has to be larger in size than ε₂ in both, and no such range is 0.05 eV wide. Within that stretch it comes nearest at 4.11 eV, where ε is −0.24 + 8.8i across c and 0.22 + 8.9i along c."]}, "run_times": {"this_property": ["r²SCAN single point with independent-particle optics (10 atoms, 392 k-points, 129 bands, k·p interpolation between the k-points): 1.7 min on 4 vCPUs (AMD EPYC)."]}}